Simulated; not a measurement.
{"formula": "BiCu2F6", "space_group": "P-1", "property": "orbital make-up of the electronic states", "method": {"name": "r²SCAN+U (U = 3 eV on Cu), with Löwdin's projections of the states", "program": "our DFT code", "known_error": "In our tests on eleven compounds of Cr to Ni, VASP's U, which acts on other orbitals than our DFT code's, gave the d states 1 to 9 points more of the valence edge, in one made the lowest empty state another band's, and moved the d states' centre up by up to 0.4 eV and the anion's p down by up to 0.6 in the five where those were compared, while another choice of orbitals often changes a share by 10 to 60% of itself."}, "notes": ["Our DFT code projects the states on free atoms' orbitals, made orthogonal by Löwdin's method, and our own script averages over energy, so counts and shares are approximate.", "A shell's centre is the mean energy of the middle 80% of its filled states, over all its element's atoms, and its marks are the means around their 10% and 90% points. Its count includes its share of the bonds, so a formally empty shell has one too.", "What a shell has below the lowest energy that is counted, as in the 2s bands of N, O and F, is left out, so its count can be short.", "Energies are from the valence-band top, and states are counted down to −12 eV, or −17 for Bi 6s. A shell may have gaps between its marks, so its centre is a mean and needn't be a level. Weight in a distant band can pull a mark far out, and the centre too.", "The U lowers the filled states of the shell that it acts on and raises the empty ones, so these figures depend on its size.", "The shares of the highest filled and the lowest empty state are means over any states that are degenerate with them. Those within 0.3 eV can differ, since a flatter band nearby can outweigh that state.", "The rest of the states lies in shells that aren't named, such as most elements' outer s, or in no orbital, as between the atoms. Most metals' empty p shells aren't projected on, so their neighbours' counts and shares take in part of that weight.", "These states are calculated without spin–orbit coupling, which would split Bi 6p.", "The remaining notes are on the crystal's structure and ground state.", "In our tests on five chlorides and bromides, the gap in r²SCAN with a U was up to 1.5 eV too narrow. We have tested no fluoride, whose gap may be several eV too narrow.", "r²SCAN+U can choose the wrong magnetic order, or give one to a crystal that really has none.", "Where Cu is beyond divalent, the gap and the moments can be false: r²SCAN with a U gave both to LaCuO₃, whose films are paramagnetic metals (Wang et al., arXiv:2504.07369, 2025).", "With a U, an order of the d orbitals can distort a crystal far more than it really does."], "caution": "The crystal's structure or ground state is in some doubt; see the notes after the results.", "values": {"filled_shells": {"Bi 6s": {"electrons_per_atom": 1.9, "centre_eV": -9.63, "lower_mark_eV": -11.6, "upper_mark_eV": -3.0}, "Bi 6p": {"electrons_per_atom": 0.9, "centre_eV": -6.69, "lower_mark_eV": -7.6, "upper_mark_eV": -4.3}, "Cu 3d": {"electrons_per_atom": 9.5, "centre_eV": -2.57, "lower_mark_eV": -6.5, "upper_mark_eV": -0.4}, "F 2p": {"electrons_per_atom": 5.7, "centre_eV": -5.44, "lower_mark_eV": -7.2, "upper_mark_eV": -3.6}}, "shares_within_0.3_eV_of_the_valence_band_top_percent": {"Cu 3d": 89, "F 2p": 8, "Bi 6p": 1, "the rest": 2}, "shares_within_0.3_eV_of_the_conduction_band_bottom_percent": {"Cu 3d": 78, "F 2p": 17, "Bi 6p": 1, "the rest": 3}, "shares_of_the_highest_filled_state_percent": {"Cu 3d": 89, "F 2p": 9, "the rest": 1}, "shares_of_the_lowest_empty_state_percent": {"Cu 3d": 78, "F 2p": 14, "Bi 6p": 4, "the rest": 5}, "other_spins_edge_below_the_valence_band_top_eV": 0.3, "other_spins_edge_above_the_conduction_band_bottom_eV": 2.18, "top_and_bottom_have_opposite_spins": false}, "structure": {"cell": {"a": 5.427, "b": 6.723, "c": 7.831, "alpha": 67.55, "beta": 88.11, "gamma": 66.73}, "sites": [["Bi", "2i", 0.0257, 0.0157, 0.2504], ["Cu", "2i", 0.3397, 0.2906, 0.8606], ["Cu", "2i", 0.3548, 0.3444, 0.3651], ["F", "2i", 0.0017, 0.35, 0.7357], ["F", "2i", 0.1772, 0.098, 0.4763], ["F", "2i", 0.2094, 0.269, 0.096], ["F", "2i", 0.2858, 0.8901, 0.0077], ["F", "2i", 0.3188, 0.6442, 0.7709], ["F", "2i", 0.4879, 0.7413, 0.3534]], "relaxed_in": "r²SCAN+U (U = 3 eV on Cu)", "starting_structure": "a calculated one from the Alexandria database"}, "ground_state": {"method": "r²SCAN+U", "program": "our DFT code", "energy_above_hull_meV_per_atom": 74, "magnetic_order": "ferromagnetic", "kind_of_order_is_decided_in_this_method": false}, "notes_on_the_results": {"notes": ["The remaining notes are on the crystal's structure and ground state.", "The crystal's relaxation began in space group C2/m with 9 atoms in the primitive cell, and didn't keep that symmetry.", "The lowest calculated mixture of competing phases rests on the fitted energy of Cu, with which that metal's compounds are usually off by 0.1 eV for each of its atoms, and seldom by over 0.3. Alloys and other metal-rich compounds of Cu are left out in r²SCAN+U, and one of them might lower the mixture.", "The magnetic order is undecided, since the orders that were compared may have ended in different structures or states.", "The electrons with a U may settle in several states, and this is the lowest that a search found in this cell."]}, "run_times": {"this_property": ["Our DFT code, r²SCAN+U single point with density of states (36 atoms, 72 k-points, 440-point k-mesh for the density of states, spin-polarised): 12 min on 16 vCPUs (Intel Xeon)."]}}